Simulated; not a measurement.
{"material": "amorphous SiO₂/largely crystalline HfO₂ with an oxide layer of 75% Al and 25% Ge", "family": "dipole layers between amorphous silica and largely crystalline hafnia", "design": {"dopant": "Ge", "codopant": "Al", "share": 75}, "added_cations_1e14_per_cm2": {"Al": 5.44, "Ge": 1.81}, "method": "Learned potentials made this structure. NEP89 quenched the two films, and PET-MAD relaxed them, and then, with every mass set to 25 u, melted the middle of the stack at 5000 K, held it at 3200 K for 4.5 ps, cooled it to 1400 K in 9 ps and then to 100 K, and relaxed it. r²SCAN at 500 eV (PAW, Γ point, dipole correction) then relaxed it for up to 12 steps, towards 0.12 eV/Å. Atoms tagged 0 stayed where the potentials put them, and those tagged 2 moved as one body. The undoped stacks' and crystalline oxides' values were calculated beforehand in the DFT code, with the same PAW files. A threshold shift is the vacuum step of a blank, which is the same stack with a layer of HfO₂, less this stack's.", "check_against_measurements": "This method missed its check: for six elements, differences between mean shifts were 0.32 V off, where 0.25 was allowed and predicting no change gives 0.44. That supports a large change's direction, and not its size. The other quantities are unchecked. Measured with Al alone, in other stacks: +40 mV for each 10¹⁴/cm² (Suarez-Segovia et al., IEEE Electron Device Letters), and +0.12 V for 0.56 nm of its oxide (Zheng et al., IEEE Transactions on Electron Devices, 2022). No measured shift was compared for Ge.", "limits": "There is no silicon channel, gate metal or fixed charge, and the layer was put at the interface by hand. The potentials have no explicit long-range electrostatics. PET-MAD's energies favour large dipoles more than r²SCAN's do, so it probably exaggerates differences between layers. The slab's free faces can set its gap. The melt's height is fixed by an assumed volume for each oxide, which the added thickness mostly repeats.", "note": "This is one small glass. Its step scatters from glass to glass by 0.6 to 1.2 V, depending on the layer, so only the mean of many is a prediction. A state's shares are as the DFT code divides it among the atoms, and another division would give other shares.", "zero_of_the_shifts": "The blank only adds HfO₂ to HfO₂, which should shift nothing, yet its vacuum step lies 0.26 ± 0.05 V from that of the stack with no layer, for an unknown cause. So the zero of these shifts is unsure by about that much, and those from the blank were mostly more negative than the measured ones.", "threshold_shift_of_all_cells_V": {"mean": 0.224, "standard_error": 0.083, "cells": 125, "mean_from_the_stack_with_no_layer": 0.476}, "r2SCAN": {"vacuum_step_hafnia_less_silica_eV": -1.211, "slab_gap_eV": 4.101, "highest_filled_state_shares": {"O": 0.96, "Si": 0.0, "Hf": 0.04, "Al": 0.0, "Ge": 0.0}, "lowest_empty_state_shares": {"O": 0.51, "Si": 0.02, "Hf": 0.38, "Al": 0.04, "Ge": 0.05}, "threshold_shift_V": -0.084, "largest_force_left_eV_per_angstrom": 0.096, "dopants": {"Al": {"effective_coordination_number": 3.99, "oxygen_bond_angstrom": 1.776, "share_of_its_oxygens_on_Si": 0.25, "share_of_its_oxygens_on_Hf": 0.65}, "Ge": {"effective_coordination_number": 3.95, "oxygen_bond_angstrom": 1.757, "share_of_its_oxygens_on_Si": 0.25, "share_of_its_oxygens_on_Hf": 0.5}}, "Si_O_Si_bridges": 42, "oxygens_on_one_Si": 12, "O_O_bonds": 0}, "structure_from_the_learned_potentials": {"cell_angstrom": [10.5, 10.5, 29.0], "elements": "O O Si O O O O Si O O O Si O O O Si O Si Si O O O O O O O Si O Si Si O O O Si O O Si O Si O Si O O O O Si O O Si O Si O O O O Si O O Si O O Si Si O O Si Si O Si Si O O O O Hf O O O O O O O O O Hf Hf O Hf Hf O O Hf O Hf O O O Hf O Hf Hf O O O O O O Hf Hf O O O Hf Hf O O Hf O Hf O O Hf O O O Hf O O O O Hf Hf O Hf O O O Hf O O O O Hf Hf O Al O Al O Ge Al O O O O O O Al O Al Al O O O Ge", "tags": "100010011000011001001011001001101010111110011001111100111000010011110011221211122212221211122112112121212221221112121211222212211112221121112121111111111111111111111", "positions_angstrom": [[6.304, 8.788, 10.017], [10.329, 9.98, 5.631], [3.38, 1.358, 6.334], [6.757, 5.049, 8.528], [1.565, 0.194, 12.364], [6.169, 8.656, 5.831], [4.841, 9.188, 8.013], [4.647, 6.658, 11.482], [4.798, 8.067, 18.87], [3.032, 5.545, 5.406], [8.821, 7.913, 5.707], [7.364, 7.682, 6.374], [7.902, 3.769, 6.559], [8.619, 7.626, 10.447], [4.044, 1.835, 10.686], [0.332, 0.782, 6.449], [10.494, 8.426, 7.739], [3.474, 2.468, 9.3], [10.331, 9.633, 8.828], [9.469, 2.91, 8.555], [10.123, 3.131, 11.062], [4.723, 3.605, 9.155], [5.719, 5.668, 10.815], [3.893, 9.872, 10.469], [10.488, 4.592, 6.851], [1.016, 7.548, 5.44], [0.275, 3.226, 9.607], [3.54, 8.05, 6.068], [9.413, 3.357, 6.994], [6.168, 9.123, 12.841], [8.06, 2.413, 12.712], [0.295, 0.471, 8.053], [1.814, 2.561, 9.584], [10.304, 8.426, 6.109], [5.22, 7.838, 12.434], [1.853, 0.997, 6.014], [0.318, 10.018, 11.647], [7.695, 8.674, 12.673], [4.398, 0.511, 11.517], [7.304, 4.754, 13.426], [6.801, 2.103, 16.671], [9.912, 2.078, 6.127], [6.963, 6.157, 6.071], [6.935, 3.549, 10.787], [0.737, 4.764, 9.301], [3.625, 4.202, 6.172], [1.872, 6.428, 7.571], [3.754, 5.634, 12.441], [7.764, 8.509, 9.395], [4.039, 7.391, 10.127], [5.982, 4.43, 9.805], [0.713, 9.531, 10.151], [3.558, 1.579, 7.941], [3.666, 2.724, 5.482], [5.377, 3.191, 12.86], [4.728, 8.794, 9.597], [4.642, 4.702, 15.175], [4.324, 0.111, 5.867], [2.386, 6.914, 6.088], [5.187, 4.408, 6.539], [7.48, 7.823, 7.974], [8.938, 7.829, 12.039], [4.714, 9.126, 6.412], [2.556, 3.998, 7.395], [10.258, 8.718, 12.388], [9.558, 2.144, 12.196], [6.929, 3.556, 12.43], [9.641, 0.644, 11.637], [6.7, 4.818, 6.916], [1.29, 4.928, 7.807], [9.258, 6.413, 12.65], [8.73, 9.796, 9.142], [6.369, 5.69, 23.53], [1.119, 8.444, 21.769], [1.862, 1.311, 13.942], [1.11, 5.716, 21.578], [3.147, 4.48, 19.933], [2.826, 3.256, 14.071], [8.972, 6.562, 18.608], [4.623, 8.446, 21.758], [4.621, 0.47, 21.573], [6.369, 0.44, 23.525], [6.295, 3.513, 17.367], [2.866, 5.691, 23.524], [9.871, 9.564, 22.067], [8.117, 1.727, 23.162], [5.465, 1.485, 15.907], [8.118, 6.976, 23.16], [1.08, 0.305, 19.469], [6.282, 4.276, 19.821], [7.923, 7.156, 15.061], [4.619, 1.728, 23.156], [4.617, 3.194, 21.767], [4.669, 10.203, 19.472], [2.054, 7.11, 19.361], [9.868, 8.128, 23.594], [6.861, 8.888, 17.32], [8.325, 10.489, 19.038], [6.366, 8.131, 23.581], [4.558, 3.553, 18.811], [4.618, 6.98, 23.151], [0.744, 5.219, 17.844], [6.366, 2.881, 23.591], [6.918, 5.989, 17.209], [1.114, 3.191, 21.766], [9.866, 5.686, 23.53], [8.125, 8.44, 21.769], [0.364, 9.5, 16.352], [9.864, 4.31, 22.06], [9.865, 2.879, 23.587], [4.349, 10.032, 17.388], [3.169, 0.711, 15.411], [0.294, 6.223, 19.491], [2.865, 4.312, 22.06], [1.568, 10.083, 17.681], [2.872, 8.13, 23.581], [3.832, 6.458, 19.621], [9.872, 0.438, 23.538], [9.648, 3.057, 15.345], [7.907, 2.18, 15.507], [2.866, 2.88, 23.587], [2.872, 9.563, 22.056], [8.124, 0.465, 21.582], [4.62, 5.716, 21.574], [9.954, 9.546, 19.943], [1.117, 1.727, 23.158], [2.873, 0.439, 23.523], [1.811, 2.11, 19.099], [9.83, 1.433, 18.931], [9.026, 3.61, 17.389], [7.792, 4.735, 18.513], [6.369, 4.312, 22.061], [8.115, 3.187, 21.767], [1.116, 6.978, 23.158], [9.18, 9.566, 17.34], [6.561, 9.83, 19.954], [8.116, 5.715, 21.578], [0.331, 3.171, 18.387], [7.252, 1.193, 17.91], [2.823, 9.774, 20.018], [1.114, 0.469, 21.578], [9.921, 4.368, 19.866], [6.375, 9.563, 22.056], [8.299, 7.601, 16.874], [3.841, 0.807, 13.045], [3.924, 1.272, 16.957], [0.007, 2.467, 13.522], [2.628, 3.908, 15.787], [4.739, 7.358, 16.003], [4.201, 4.313, 13.531], [8.471, 5.872, 14.054], [10.47, 7.508, 16.278], [4.529, 1.543, 18.727], [4.401, 5.459, 17.968], [0.936, 2.978, 16.27], [3.48, 3.025, 17.055], [5.749, 9.623, 14.327], [0.556, 5.861, 16.135], [0.436, 0.359, 14.975], [4.763, 0.513, 14.548], [5.28, 5.745, 16.43], [2.076, 5.499, 15.52], [9.698, 5.042, 15.143], [5.892, 10.491, 11.933], [5.187, 8.509, 17.154]]}, "structure_after_r2SCAN": {"cell_angstrom": [10.5, 10.5, 29.0], "elements": "O O Si O O O O Si O O O Si O O O Si O Si Si O O O O O O O Si O Si Si O O O Si O O Si O Si O Si O O O O Si O O Si O Si O O O O Si O O Si O O Si Si O O Si Si O Si Si O O O O Hf O O O O O O O O O Hf Hf O Hf Hf O O Hf O Hf O O O Hf O Hf Hf O O O O O O Hf Hf O O O Hf Hf O O Hf O Hf O O Hf O O O Hf O O O O Hf Hf O Hf O O O Hf O O O O Hf Hf O Al O Al O Ge Al O O O O O O Al O Al Al O O O Ge", "tags": "100010011000011001001011001001101010111110011001111100111000010011110011221211122212221211122112112121212221221112121211222212211112221121112121111111111111111111111", "positions_angstrom": [[6.307, 8.746, 10.018], [10.329, 9.98, 5.631], [3.38, 1.358, 6.334], [6.757, 5.049, 8.528], [1.561, 0.09, 12.307], [6.169, 8.656, 5.831], [4.841, 9.188, 8.013], [4.635, 6.572, 11.47], [4.593, 7.812, 18.852], [3.032, 5.545, 5.406], [8.821, 7.913, 5.707], [7.364, 7.682, 6.374], [7.902, 3.769, 6.559], [8.606, 7.558, 10.431], [4.072, 1.759, 10.661], [0.332, 0.782, 6.449], [10.494, 8.426, 7.739], [3.49, 2.448, 9.307], [10.331, 9.633, 8.828], [9.469, 2.91, 8.555], [10.135, 3.041, 11.058], [4.723, 3.605, 9.155], [5.751, 5.606, 10.842], [3.889, 9.79, 10.469], [10.488, 4.592, 6.851], [1.016, 7.548, 5.44], [0.284, 3.208, 9.606], [3.54, 8.05, 6.068], [9.413, 3.357, 6.994], [6.154, 9.027, 12.83], [8.038, 2.3, 12.664], [0.295, 0.471, 8.053], [1.834, 2.557, 9.598], [10.304, 8.426, 6.109], [5.198, 7.755, 12.414], [1.853, 0.997, 6.014], [0.303, 9.907, 11.622], [7.684, 8.578, 12.667], [4.396, 0.432, 11.51], [7.27, 4.617, 13.406], [6.659, 1.898, 16.611], [9.912, 2.078, 6.127], [6.963, 6.157, 6.071], [6.938, 3.471, 10.75], [0.741, 4.749, 9.305], [3.625, 4.202, 6.172], [1.872, 6.428, 7.571], [3.748, 5.526, 12.423], [7.771, 8.481, 9.4], [4.064, 7.307, 10.094], [6.0, 4.396, 9.798], [0.722, 9.453, 10.128], [3.558, 1.579, 7.941], [3.666, 2.724, 5.482], [5.344, 3.079, 12.802], [4.736, 8.732, 9.585], [4.568, 4.491, 15.163], [4.324, 0.111, 5.867], [2.386, 6.914, 6.088], [5.187, 4.408, 6.539], [7.48, 7.823, 7.974], [8.918, 7.729, 12.024], [4.714, 9.126, 6.412], [2.556, 3.998, 7.395], [10.248, 8.606, 12.361], [9.538, 2.025, 12.152], [6.897, 3.438, 12.39], [9.623, 0.53, 11.584], [6.7, 4.818, 6.916], [1.29, 4.928, 7.807], [9.22, 6.311, 12.643], [8.734, 9.774, 9.164], [6.119, 5.358, 23.487], [0.869, 8.112, 21.726], [1.78, 1.136, 13.93], [0.86, 5.384, 21.535], [2.93, 4.202, 19.873], [2.767, 3.096, 14.01], [8.87, 6.26, 18.62], [4.373, 8.114, 21.714], [4.371, 0.139, 21.53], [6.119, 0.108, 23.482], [6.154, 3.283, 17.352], [2.616, 5.359, 23.481], [9.622, 9.232, 22.024], [7.867, 1.395, 23.119], [5.311, 1.316, 15.863], [7.868, 6.644, 23.116], [0.822, -0.039, 19.414], [6.093, 3.982, 19.803], [7.853, 6.979, 15.061], [4.369, 1.397, 23.113], [4.368, 2.862, 21.724], [4.419, 9.952, 19.448], [1.884, 6.82, 19.345], [9.619, 7.797, 23.551], [6.848, 8.584, 17.539], [8.059, 10.103, 18.866], [6.117, 7.799, 23.538], [4.38, 3.295, 18.787], [4.368, 6.649, 23.108], [0.623, 4.874, 17.826], [6.116, 2.549, 23.548], [6.862, 5.72, 17.209], [0.865, 2.86, 21.723], [9.616, 5.355, 23.487], [7.875, 8.109, 21.726], [0.29, 9.204, 16.236], [9.614, 3.979, 22.016], [9.615, 2.547, 23.544], [4.322, 9.792, 17.33], [3.06, 0.46, 15.382], [0.164, 5.863, 19.467], [2.615, 3.98, 22.016], [1.412, 9.799, 17.619], [2.622, 7.798, 23.538], [3.662, 6.182, 19.598], [9.622, 0.106, 23.496], [9.488, 2.869, 15.287], [7.748, 1.984, 15.431], [2.616, 2.548, 23.544], [2.622, 9.231, 22.013], [7.874, 0.133, 21.538], [4.37, 5.384, 21.531], [9.678, 9.226, 19.878], [0.867, 1.395, 23.116], [2.623, 0.107, 23.48], [1.591, 1.77, 19.106], [9.62, 1.08, 18.772], [8.863, 3.368, 17.315], [7.671, 4.434, 18.536], [6.119, 3.98, 22.018], [7.865, 2.855, 21.724], [0.866, 6.646, 23.115], [9.082, 9.306, 17.164], [6.303, 9.582, 19.92], [7.866, 5.383, 21.535], [0.145, 2.807, 18.321], [7.07, 0.927, 17.816], [2.582, 9.468, 19.979], [0.864, 0.137, 21.535], [9.693, 4.012, 19.806], [6.125, 9.232, 22.013], [8.267, 7.314, 16.88], [3.808, 0.688, 13.027], [3.804, 1.029, 16.923], [-0.048, 2.279, 13.506], [2.563, 3.693, 15.736], [4.803, 7.133, 16.004], [4.151, 4.167, 13.498], [8.432, 5.731, 14.029], [10.392, 7.203, 16.325], [4.325, 1.29, 18.7], [4.282, 5.211, 17.946], [0.781, 2.701, 16.189], [3.324, 2.777, 17.018], [5.719, 9.479, 14.32], [0.474, 5.567, 16.148], [0.382, 0.051, 14.851], [4.663, 0.311, 14.535], [5.231, 5.488, 16.447], [2.001, 5.278, 15.529], [9.617, 4.85, 15.108], [5.888, 10.412, 11.94], [5.162, 8.263, 17.206]]}, "run_times": ["melt and quench of 2 cells with the learned potential PET-MAD, 64 runs (165 atoms): 2,256 to 6,742 s each on 4 vCPUs (AMD EPYC, Intel Xeon).", "r²SCAN relaxation, 128 runs (165 atoms): 96 to 715 s each on 16 vCPUs (AMD EPYC, Intel Xeon).", "HSE06 single point, 4 runs (165 atoms): 383 to 537 s each on 16 vCPUs (AMD EPYC)."]}